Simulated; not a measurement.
{"material": "amorphous Al₀.₅B₀.₅O₀.₃₃N₀.₇₈ on Si", "family": "amorphous insulators on silicon, germanium and other cubic channels", "design": {"channel": "Si", "host": "Al", "guest": "B", "share": 0.5, "nitrogen": 0.7}, "what": "one periodic stack of amorphous Al₀.₅B₀.₅O₀.₃₃N₀.₇₈ and Si(001), with two interfaces", "formula": "Al39B39N70O28Si88", "method": "A stack is periodic, with two abrupt interfaces on Si(001), and has no native oxide, interlayer, hydrogen or fixed charge. The insulator has just enough extra anions to take the electrons of the faces' cut bonds. The insulator was melted and quenched between the faces by the learned potential PET-MAD, with every mass set to 25 u, under restraints that keep the channel whole, its back bonds free of anions, the anions apart and the film unpolarised. Then r²SCAN relaxed it for up to about eight steps at one k-point, with the channel's inner planes held, and lined up the two sides by the potentials at their atoms. The insulator's edges are medians over 6 cells of the glass alone, which PET-MAD quenched and r²SCAN relaxed. They are from PBE0 with 1/ε∞ of exact exchange, in one snapshot of PET-MAD's zero-point and 300 K vibrations. The channel's edges are HSE06's at r²SCAN's lattice, with the valence edge raised as spin–orbit coupling raises r²SCAN's. The code is our DFT code, but for the channel's lattice and spin–orbit shift and the glass's ε∞, which are VASP's.", "check_against_measurements": {"summary": "This method failed its check, against internal photoemission from one group on 12 channels and photoemission from seven groups on silicon. Between channels, a change in the insulator's conduction edge over the channel's valence edge was 0.68 eV off (root mean square), where 0.5 was allowed and predicting no change gives 0.70. A change of insulator was 0.69 eV off for electrons, against 0.64, and 0.87 for holes, against 0.92. Without silica, both were about twice as far off as predicting no change. Against internal photoemission, the conduction edges of insulators other than silica lay 0.5 eV too low on silicon, on average, and 0.5 eV too high on germanium. Barriers for holes were 0.7 eV too high on average, and Al₂O₃'s and HfO₂'s on silicon 0.9 to 2.3 eV too high. Nine of the alloy channels weren't compared, SiGe among them. The channel's gap, which the barrier for electrons subtracts, is unchecked, as are the density, the permittivity and the bonds.", "properties": {}}, "caveats": ["The potential feels no long-range field, and it sets where the ions near the interface end up, and so the interface's dipole. Melting eight pairs again in r²SCAN moved their mean barriers by up to 0.7 eV, and the standard errors leave that out.", "A stack has a gap if r²SCAN gives it over 0.3 eV at its one k-point. The others are averaged in, and the mean is unsound if they are the majority.", "By our own rule, a cell is partly crystallised if its cations' strongest Bragg peak is over half a perfect crystal's. Glassy ones have 0.15 to 0.4 of it, and some lie between.", "The hybrid's gaps of these glasses can miss those of real films by about 2 eV either way. Silica's is 9.9 eV against a measured 8.9 (Afanas'ev and Stesmans, 2000)."], "against_photoemission": "This very pair wasn't compared. In the check's AlN on Si, the insulator's conduction edge over the channel's valence edge is 1.70 eV below one group's measured value, and the barrier for holes is 0.53 eV below what follows from that group's gap of the insulator. Nitrogen moves the valence edge, and this design may miss by another amount.", "this_stack": {"electron_barrier_ev": 2.15, "hole_barrier_ev": 1.999, "r2scan_gap_at_one_k_point_ev": 1.256}, "mean_of_all_stacks": {"electron_barrier_ev": 2.005, "hole_barrier_ev": 2.148, "percent_with_a_gap": 60.0}, "partly_crystallised": false, "strongest_bragg_peak_of_the_cations": 0.151, "mean_atom_of_the_channel_faces": {"bonds_to_insulator_anions": 2.0, "bonds_to_insulator_cations": 0.188, "bonds_along_the_face": 0.0, "share_with_under_four_bonds": 0.0}, "largest_force_left_ev_angstrom": 0.094, "quench_ps": 13.8, "structure_from_learned_potential": {"lattice_angstrom": [[10.88, 0.0, 0.0], [0.0, 10.88, 0.0], [0.0, 0.0, 32.837]], "sites_fractional": [["Si", 0.0194, 0.0194, 0.4093], ["Si", 0.226, 0.2448, 0.4123], ["Si", 0.9829, 0.4822, 0.4225], ["Si", 0.2604, 0.7771, 0.4017], ["Si", 0.4815, 0.9803, 0.415], ["Si", 0.772, 0.2829, 0.4166], ["Si", 0.532, 0.5429, 0.416], ["Si", 0.7474, 0.7592, 0.4093], ["Si", 0.1167, 0.3841, 0.3736], ["Si", 0.379, 0.1331, 0.3755], ["Si", 0.1177, 0.883, 0.365], ["Si", 0.3785, 0.6249, 0.3713], ["Si", 0.6286, 0.3872, 0.3756], ["Si", 0.8657, 0.1296, 0.3747], ["Si", 0.6165, 0.8783, 0.3694], ["Si", 0.8813, 0.6246, 0.3761], ["Si", 0.997, 0.2504, 0.3324], ["Si", 0.2568, 0.0092, 0.3305], ["Si", 0.9971, 0.745, 0.3303], ["Si", 0.2493, 0.4988, 0.3319], ["Si", 0.5042, 0.255, 0.3336], ["Si", 0.7484, 0.0027, 0.3316], ["Si", 0.5, 0.7488, 0.3291], ["Si", 0.7544, 0.5052, 0.3324], ["Si", 0.125, 0.125, 0.2899], ["Si", 0.375, 0.375, 0.2899], ["Si", 0.125, 0.625, 0.2899], ["Si", 0.375, 0.875, 0.2899], ["Si", 0.625, 0.125, 0.2899], ["Si", 0.875, 0.375, 0.2899], ["Si", 0.625, 0.625, 0.2899], ["Si", 0.875, 0.875, 0.2899], ["Si", 0.0, 0.0, 0.2485], ["Si", 0.25, 0.25, 0.2485], ["Si", 0.0, 0.5, 0.2485], ["Si", 0.25, 0.75, 0.2485], ["Si", 0.5, 0.0, 0.2485], ["Si", 0.75, 0.25, 0.2485], ["Si", 0.5, 0.5, 0.2485], ["Si", 0.75, 0.75, 0.2485], ["Si", 0.125, 0.375, 0.2071], ["Si", 0.375, 0.125, 0.2071], ["Si", 0.125, 0.875, 0.2071], ["Si", 0.375, 0.625, 0.2071], ["Si", 0.625, 0.375, 0.2071], ["Si", 0.875, 0.125, 0.2071], ["Si", 0.625, 0.875, 0.2071], ["Si", 0.875, 0.625, 0.2071], ["Si", 0.0, 0.25, 0.1657], ["Si", 0.25, 0.0, 0.1657], ["Si", 0.0, 0.75, 0.1657], ["Si", 0.25, 0.5, 0.1657], ["Si", 0.5, 0.25, 0.1657], ["Si", 0.75, 0.0, 0.1657], ["Si", 0.5, 0.75, 0.1657], ["Si", 0.75, 0.5, 0.1657], ["Si", 0.125, 0.125, 0.1242], ["Si", 0.375, 0.375, 0.1242], ["Si", 0.125, 0.625, 0.1242], ["Si", 0.375, 0.875, 0.1242], ["Si", 0.625, 0.125, 0.1242], ["Si", 0.875, 0.375, 0.1242], ["Si", 0.625, 0.625, 0.1242], ["Si", 0.875, 0.875, 0.1242], ["Si", 0.0069, 0.9995, 0.0815], ["Si", 0.2444, 0.252, 0.0796], ["Si", 0.9976, 0.5019, 0.0786], ["Si", 0.2422, 0.756, 0.0834], ["Si", 0.5026, 0.0044, 0.0819], ["Si", 0.7469, 0.2512, 0.0832], ["Si", 0.4993, 0.5028, 0.0847], ["Si", 0.7513, 0.7508, 0.0809], ["Si", 0.1216, 0.3784, 0.034], ["Si", 0.3794, 0.1298, 0.0395], ["Si", 0.1308, 0.8779, 0.0361], ["Si", 0.3721, 0.6308, 0.047], ["Si", 0.6191, 0.3779, 0.0428], ["Si", 0.8782, 0.1294, 0.0437], ["Si", 0.6336, 0.8856, 0.0401], ["Si", 0.8707, 0.6297, 0.0348], ["Si", 0.9592, 0.2699, 0.997], ["Si", 0.2974, 0.9734, 0.9977], ["Si", 0.9836, 0.7764, 0.9934], ["Si", 0.277, 0.4999, 0.9999], ["Si", 0.4784, 0.2841, 0.9987], ["Si", 0.7844, 0.9941, 0.9986], ["Si", 0.4899, 0.7618, 0.007], ["Si", 0.748, 0.4791, 0.997], ["O", 0.2862, 0.5134, 0.7558], ["Al", 0.2955, 0.9144, 0.7884], ["N", 0.7409, 0.6587, 0.8073], ["O", 0.7881, 0.5884, 0.4998], ["Al", 0.2668, 0.1401, 0.7559], ["B", 0.3034, 0.2024, 0.4862], ["N", 0.0988, 0.9452, 0.8601], ["Al", 0.6163, 0.1198, 0.9345], ["Al", 0.6486, 0.6431, 0.4843], ["Al", 0.8094, 0.1519, 0.6443], ["B", 0.6015, 0.3239, 0.7697], ["Al", 0.9071, 0.8985, 0.486], ["B", 0.3734, 0.5047, 0.8634], ["O", 0.2178, 0.0914, 0.4938], ["O", 0.3803, 0.3954, 0.9887], ["O", 0.6768, 0.8939, 0.8335], ["N", 0.7961, 0.0208, 0.7627], ["N", 0.5997, 0.1276, 0.5394], ["B", 0.2752, 0.1485, 0.9368], ["Al", 0.0435, 0.8159, 0.759], ["N", 0.3459, 0.8496, 0.5055], ["Al", 0.2435, 0.6297, 0.7957], ["B", 0.1034, 0.2409, 0.6028], ["N", 0.0935, 0.549, 0.8115], ["N", 0.0664, 0.2542, 0.8596], ["Al", 0.1674, 0.666, 0.9252], ["N", 0.6804, 0.4915, 0.944], ["Al", 0.4025, 0.752, 0.8578], ["N", 0.7598, 0.1266, 0.5923], ["O", 0.9563, 0.0731, 0.6466], ["Al", 0.7142, 0.9267, 0.7242], ["B", 0.001, 0.2605, 0.5416], ["B", 0.4221, 0.2937, 0.6529], ["Al", 0.4207, 0.2887, 0.8206], ["N", 0.9765, 0.8548, 0.6188], ["O", 0.5526, 0.6644, 0.976], ["B", 0.3214, 0.2856, 0.8838], ["Al", 0.6423, 0.8778, 0.8858], ["Al", 0.2659, 0.9775, 0.5345], ["B", 0.0564, 0.7589, 0.6376], ["B", 0.6421, 0.594, 0.6722], ["B", 0.0728, 0.0417, 0.7228], ["O", 0.6113, 0.7085, 0.6602], ["B", 0.842, 0.2965, 0.4794], ["N", 0.0077, 0.4801, 0.7036], ["N", 0.7961, 0.3089, 0.819], ["B", 0.1798, 0.6216, 0.4682], ["Al", 0.4093, 0.899, 0.9261], ["O", 0.5259, 0.0908, 0.8249], ["B", 0.4915, 0.1004, 0.865], ["B", 0.1264, 0.0675, 0.4629], ["Al", 0.863, 0.4033, 0.7056], ["B", 0.7762, 0.5221, 0.9209], ["B", 0.4339, 0.515, 0.6563], ["B", 0.4643, 0.1317, 0.5367], ["N", 0.8943, 0.247, 0.5165], ["Al", 0.5608, 0.9471, 0.8022], ["N", 0.5815, 0.786, 0.5056], ["N", 0.248, 0.2599, 0.9208], ["N", 0.0378, 0.9282, 0.714], ["Al", 0.135, 0.3885, 0.83], ["B", 0.4388, 0.9768, 0.5909], ["B", 0.836, 0.3452, 0.7789], ["N", 0.3754, 0.866, 0.6044], ["B", 0.4647, 0.8176, 0.5095], ["B", 0.0668, 0.6188, 0.8486], ["Al", 0.9023, 0.2094, 0.845], ["N", 0.5387, 0.2514, 0.9523], ["N", 0.1966, 0.7857, 0.7802], ["O", 0.8155, 0.8243, 0.6978], ["N", 0.5055, 0.5361, 0.4699], ["N", 0.4011, 0.8646, 0.9805], ["O", 0.8775, 0.8824, 0.9856], ["B", 0.248, 0.8445, 0.6009], ["Al", 0.7614, 0.1578, 0.7329], ["Al", 0.9207, 0.723, 0.9044], ["B", 0.0534, 0.4851, 0.5541], ["N", 0.3625, 0.8757, 0.4276], ["B", 0.4617, 0.9434, 0.7232], ["O", 0.8648, 0.5649, 0.9013], ["Al", 0.5627, 0.3769, 0.9159], ["N", 0.9371, 0.8896, 0.8041], ["B", 0.3126, 0.4006, 0.7597], ["Al", 0.0433, 0.7741, 0.5696], ["O", 0.6593, 0.3187, 0.8775], ["Al", 0.6203, 0.3348, 0.68], ["B", 0.0127, 0.2237, 0.7643], ["N", 0.571, 0.0256, 0.454], ["B", 0.6776, 0.3314, 0.8368], ["N", 0.0254, 0.6012, 0.5579], ["O", 0.1169, 0.5716, 0.8839], ["O", 0.0731, 0.3348, 0.7812], ["O", 0.7935, 0.9918, 0.5106], ["B", 0.0613, 0.5553, 0.6722], ["Al", 0.0107, 0.5176, 0.7599], ["N", 0.0053, 0.6733, 0.6642], ["N", 0.3552, 0.6083, 0.837], ["Al", 0.0822, 0.2562, 0.9137], ["N", 0.8367, 0.472, 0.7659], ["N", 0.2133, 0.7365, 0.4513], ["Al", 0.1098, 0.0992, 0.8337], ["O", 0.7825, 0.3087, 0.6665], ["N", 0.3008, 0.3868, 0.853], ["N", 0.7644, 0.074, 0.9531], ["B", 0.0174, 0.8572, 0.8379], ["N", 0.4628, 0.9264, 0.6809], ["B", 0.3095, 0.8231, 0.464], ["N", 0.1586, 0.3046, 0.6293], ["N", 0.5595, 0.009, 0.6056], ["Al", 0.8797, 0.6718, 0.7007], ["N", 0.1082, 0.1531, 0.7355], ["O", 0.6439, 0.6477, 0.4273], ["O", 0.7606, 0.563, 0.6892], ["O", 0.3514, 0.9998, 0.7439], ["B", 0.6373, 0.0852, 0.5824], ["N", 0.1582, 0.9131, 0.5716], ["Al", 0.5815, 0.17, 0.4823], ["N", 0.0284, 0.7357, 0.9458], ["N", 0.0795, 0.3748, 0.537], ["O", 0.8528, 0.1315, 0.8887], ["N", 0.3458, 0.2853, 0.7677], ["N", 0.7236, 0.0625, 0.6844], ["N", 0.1339, 0.1226, 0.4233], ["N", 0.5367, 0.0176, 0.8984], ["N", 0.9957, 0.7331, 0.8531], ["B", 0.7828, 0.5666, 0.788], ["O", 0.2412, 0.0679, 0.8048], ["O", 0.2477, 0.577, 0.9589], ["B", 0.1825, 0.8808, 0.8814], ["N", 0.3856, 0.0578, 0.5604], ["N", 0.4225, 0.2022, 0.5013], ["N", 0.0406, 0.1729, 0.5734], ["N", 0.1719, 0.5273, 0.6491], ["Al", 0.0308, 0.0125, 0.6006], ["N", 0.2483, 0.2975, 0.4615], ["N", 0.3776, 0.632, 0.6476], ["N", 0.8895, 0.2673, 0.7452], ["N", 0.5097, 0.2149, 0.6593], ["N", 0.5635, 0.9194, 0.7487], ["N", 0.7904, 0.83, 0.4523], ["B", 0.2491, 0.6337, 0.6398], ["N", 0.4611, 0.4982, 0.8971], ["N", 0.3567, 0.3999, 0.6496], ["B", 0.8647, 0.1338, 0.9302], ["Al", 0.7808, 0.1357, 0.538], ["N", 0.2857, 0.0334, 0.9474], ["N", 0.27, 0.5476, 0.491], ["N", 0.0599, 0.5509, 0.4654], ["N", 0.5153, 0.7732, 0.8993], ["N", 0.5591, 0.4899, 0.6683], ["Al", 0.9206, 0.9228, 0.6705], ["O", 0.9643, 0.7875, 0.52], ["O", 0.8586, 0.3798, 0.9867], ["Al", 0.5309, 0.6244, 0.9259], ["N", 0.2685, 0.8072, 0.8969], ["Al", 0.8066, 0.7911, 0.8299], ["O", 0.7908, 0.8079, 0.8898], ["Al", 0.9386, 0.6269, 0.5083], ["Al", 0.5618, 0.0462, 0.6602], ["B", 0.3901, 0.5408, 0.4828], ["O", 0.4191, 0.8705, 0.8206], ["Al", 0.6705, 0.9185, 0.4814], ["N", 0.4121, 0.2049, 0.8695], ["Al", 0.1627, 0.4138, 0.4895], ["N", 0.9714, 0.1997, 0.9488], ["N", 0.8927, 0.3647, 0.4426], ["B", 0.8984, 0.0137, 0.7881], ["N", 0.0288, 0.9807, 0.4618], ["N", 0.6386, 0.2855, 0.734], ["Al", 0.4655, 0.7841, 0.6493], ["N", 0.7216, 0.2505, 0.4656], ["N", 0.9749, 0.1205, 0.8004], ["N", 0.1833, 0.7432, 0.6221], ["O", 0.9655, 0.6791, 0.7479], ["B", 0.2237, 0.407, 0.6442], ["N", 0.5728, 0.3536, 0.8085]]}, "structure_after_r2scan": {"lattice_angstrom": [[10.88, 0.0, 0.0], [0.0, 10.88, 0.0], [0.0, 0.0, 32.837]], "sites_fractional": [["Si", 0.0194, 0.0153, 0.4104], ["Si", 0.2275, 0.2374, 0.4141], ["Si", 0.9826, 0.4739, 0.4239], ["Si", 0.2593, 0.7718, 0.4027], ["Si", 0.4819, 0.9723, 0.4163], ["Si", 0.7699, 0.2775, 0.4182], ["Si", 0.5306, 0.5379, 0.4163], ["Si", 0.7472, 0.7515, 0.4096], ["Si", 0.1182, 0.3788, 0.3751], ["Si", 0.3806, 0.1288, 0.3769], ["Si", 0.1175, 0.8801, 0.3661], ["Si", 0.3776, 0.6226, 0.3717], ["Si", 0.6284, 0.3829, 0.3764], ["Si", 0.8655, 0.1268, 0.376], ["Si", 0.6176, 0.8744, 0.3701], ["Si", 0.8825, 0.6191, 0.3767], ["Si", 0.9964, 0.2484, 0.3327], ["Si", 0.256, 0.0076, 0.331], ["Si", 0.9965, 0.7432, 0.3305], ["Si", 0.2479, 0.4967, 0.3321], ["Si", 0.503, 0.2523, 0.3336], ["Si", 0.7481, 0.0012, 0.3317], ["Si", 0.4996, 0.7475, 0.3293], ["Si", 0.7531, 0.5031, 0.3324], ["Si", 0.125, 0.125, 0.2899], ["Si", 0.375, 0.375, 0.2899], ["Si", 0.125, 0.625, 0.2899], ["Si", 0.375, 0.875, 0.2899], ["Si", 0.625, 0.125, 0.2899], ["Si", 0.875, 0.375, 0.2899], ["Si", 0.625, 0.625, 0.2899], ["Si", 0.875, 0.875, 0.2899], ["Si", 0.0, 0.0, 0.2485], ["Si", 0.25, 0.25, 0.2485], ["Si", 0.0, 0.5, 0.2485], ["Si", 0.25, 0.75, 0.2485], ["Si", 0.5, 0.0, 0.2485], ["Si", 0.75, 0.25, 0.2485], ["Si", 0.5, 0.5, 0.2485], ["Si", 0.75, 0.75, 0.2485], ["Si", 0.125, 0.375, 0.2071], ["Si", 0.375, 0.125, 0.2071], ["Si", 0.125, 0.875, 0.2071], ["Si", 0.375, 0.625, 0.2071], ["Si", 0.625, 0.375, 0.2071], ["Si", 0.875, 0.125, 0.2071], ["Si", 0.625, 0.875, 0.2071], ["Si", 0.875, 0.625, 0.2071], ["Si", 0.0, 0.25, 0.1657], ["Si", 0.25, 0.0, 0.1657], ["Si", 0.0, 0.75, 0.1657], ["Si", 0.25, 0.5, 0.1657], ["Si", 0.5, 0.25, 0.1657], ["Si", 0.75, 0.0, 0.1657], ["Si", 0.5, 0.75, 0.1657], ["Si", 0.75, 0.5, 0.1657], ["Si", 0.125, 0.125, 0.1242], ["Si", 0.375, 0.375, 0.1242], ["Si", 0.125, 0.625, 0.1242], ["Si", 0.375, 0.875, 0.1242], ["Si", 0.625, 0.125, 0.1242], ["Si", 0.875, 0.375, 0.1242], ["Si", 0.625, 0.625, 0.1242], ["Si", 0.875, 0.875, 0.1242], ["Si", 0.0075, 0.9978, 0.0822], ["Si", 0.2448, 0.25, 0.0802], ["Si", 0.9968, 0.5002, 0.0791], ["Si", 0.243, 0.7543, 0.0841], ["Si", 0.5026, 0.002, 0.0823], ["Si", 0.7473, 0.2502, 0.084], ["Si", 0.5001, 0.5005, 0.0854], ["Si", 0.7511, 0.7499, 0.0816], ["Si", 0.1193, 0.3734, 0.0348], ["Si", 0.3756, 0.123, 0.04], ["Si", 0.1289, 0.8734, 0.0368], ["Si", 0.37, 0.6252, 0.0485], ["Si", 0.6152, 0.3708, 0.0437], ["Si", 0.8755, 0.1247, 0.0453], ["Si", 0.6304, 0.8802, 0.0405], ["Si", 0.8673, 0.6257, 0.0358], ["Si", 0.9566, 0.2632, 0.9985], ["Si", 0.2949, 0.9644, 0.9984], ["Si", 0.9806, 0.7711, 0.9955], ["Si", 0.2763, 0.4924, 0.0019], ["Si", 0.4761, 0.274, 0.9999], ["Si", 0.7811, 0.9894, 0.0005], ["Si", 0.4886, 0.7524, 0.0084], ["Si", 0.7451, 0.4714, 0.999], ["O", 0.2767, 0.4903, 0.7583], ["Al", 0.2904, 0.8918, 0.7889], ["N", 0.739, 0.6244, 0.8168], ["O", 0.788, 0.5754, 0.5008], ["Al", 0.2617, 0.1162, 0.7557], ["B", 0.3042, 0.1896, 0.4881], ["N", 0.0902, 0.9285, 0.862], ["Al", 0.6163, 0.1138, 0.9317], ["Al", 0.6497, 0.6332, 0.485], ["Al", 0.8055, 0.1286, 0.6464], ["B", 0.5916, 0.3006, 0.7715], ["Al", 0.9088, 0.8864, 0.4864], ["B", 0.3681, 0.486, 0.8645], ["O", 0.2172, 0.0795, 0.4958], ["O", 0.3797, 0.3879, 0.9913], ["O", 0.6697, 0.8656, 0.8345], ["N", 0.7864, 0.9997, 0.7647], ["N", 0.6003, 0.1105, 0.5411], ["B", 0.2729, 0.1355, 0.9373], ["Al", 0.0354, 0.7944, 0.7609], ["N", 0.3464, 0.8365, 0.5068], ["Al", 0.2358, 0.6084, 0.7977], ["B", 0.1015, 0.2238, 0.6045], ["N", 0.0854, 0.528, 0.8146], ["N", 0.0625, 0.2336, 0.8606], ["Al", 0.1634, 0.6544, 0.9273], ["N", 0.6746, 0.479, 0.9457], ["Al", 0.3947, 0.7341, 0.8597], ["N", 0.76, 0.1056, 0.594], ["O", 0.9522, 0.0496, 0.6488], ["Al", 0.7086, 0.9055, 0.7246], ["B", 0.0001, 0.246, 0.5432], ["B", 0.418, 0.2729, 0.6511], ["Al", 0.4113, 0.2653, 0.8212], ["N", 0.9747, 0.8336, 0.6197], ["O", 0.5495, 0.6527, 0.9777], ["B", 0.3154, 0.2652, 0.8844], ["Al", 0.6354, 0.8576, 0.8869], ["Al", 0.2649, 0.9633, 0.536], ["B", 0.056, 0.7379, 0.6383], ["B", 0.6393, 0.5718, 0.6727], ["B", 0.0663, 0.0204, 0.7234], ["O", 0.6101, 0.687, 0.6608], ["B", 0.8416, 0.2858, 0.4812], ["N", 0.0025, 0.463, 0.7057], ["N", 0.788, 0.2853, 0.8207], ["B", 0.1804, 0.6118, 0.4695], ["Al", 0.4046, 0.8854, 0.9274], ["O", 0.5226, 0.067, 0.8254], ["B", 0.4839, 0.0774, 0.8652], ["B", 0.1275, 0.0579, 0.4642], ["Al", 0.8587, 0.3819, 0.7065], ["B", 0.7712, 0.5087, 0.9227], ["B", 0.4323, 0.4938, 0.6561], ["B", 0.4653, 0.1138, 0.5383], ["N", 0.8929, 0.2348, 0.5183], ["Al", 0.5564, 0.9233, 0.8029], ["N", 0.583, 0.7759, 0.507], ["N", 0.2445, 0.2484, 0.9226], ["N", 0.0331, 0.9054, 0.7161], ["Al", 0.13, 0.3663, 0.8306], ["B", 0.4394, 0.9564, 0.5915], ["B", 0.8286, 0.3228, 0.7806], ["N", 0.376, 0.8447, 0.6046], ["B", 0.466, 0.8072, 0.5108], ["B", 0.0607, 0.5998, 0.8517], ["Al", 0.8979, 0.188, 0.8461], ["N", 0.5325, 0.2378, 0.9535], ["N", 0.188, 0.7641, 0.7826], ["O", 0.8122, 0.8036, 0.6988], ["N", 0.5042, 0.5281, 0.4701], ["N", 0.399, 0.8555, 0.9826], ["O", 0.8771, 0.8795, 0.9882], ["B", 0.2477, 0.8248, 0.6016], ["Al", 0.7534, 0.1369, 0.7346], ["Al", 0.9163, 0.7092, 0.9073], ["B", 0.0532, 0.4711, 0.5559], ["N", 0.3622, 0.8687, 0.4291], ["B", 0.4584, 0.9182, 0.7237], ["O", 0.865, 0.5489, 0.9054], ["Al", 0.5582, 0.3625, 0.9171], ["N", 0.9296, 0.8686, 0.806], ["B", 0.3036, 0.3771, 0.76], ["Al", 0.0412, 0.7594, 0.5699], ["O", 0.6493, 0.2885, 0.8799], ["Al", 0.6152, 0.3126, 0.6814], ["B", 0.0061, 0.2024, 0.7652], ["N", 0.5718, 0.0138, 0.4558], ["B", 0.6697, 0.3045, 0.8386], ["N", 0.0233, 0.5876, 0.559], ["O", 0.1114, 0.5558, 0.8873], ["O", 0.0665, 0.3136, 0.7825], ["O", 0.7958, 0.9785, 0.5118], ["B", 0.0594, 0.5368, 0.6742], ["Al", 0.002, 0.498, 0.7622], ["N", 0.0056, 0.6561, 0.6665], ["N", 0.3474, 0.5905, 0.839], ["Al", 0.079, 0.242, 0.9146], ["N", 0.8303, 0.4502, 0.7686], ["N", 0.2145, 0.7262, 0.4522], ["Al", 0.1049, 0.0788, 0.8342], ["O", 0.778, 0.2862, 0.6684], ["N", 0.2966, 0.367, 0.8538], ["N", 0.7592, 0.0688, 0.9555], ["B", 0.0118, 0.8386, 0.8396], ["N", 0.4584, 0.9052, 0.6814], ["B", 0.3112, 0.8127, 0.4651], ["N", 0.1526, 0.2839, 0.6331], ["N", 0.5609, 0.9855, 0.6063], ["Al", 0.8764, 0.65, 0.7018], ["N", 0.1014, 0.1317, 0.7365], ["O", 0.6442, 0.641, 0.4279], ["O", 0.7574, 0.541, 0.6905], ["O", 0.348, 0.9764, 0.7447], ["B", 0.638, 0.064, 0.5833], ["N", 0.1573, 0.8963, 0.5731], ["Al", 0.5821, 0.1577, 0.4841], ["N", 0.0251, 0.7258, 0.9484], ["N", 0.0798, 0.3602, 0.5392], ["O", 0.849, 0.1179, 0.8911], ["N", 0.3393, 0.2623, 0.7681], ["N", 0.7146, 0.0432, 0.6864], ["N", 0.1352, 0.1151, 0.4249], ["N", 0.534, 0.0007, 0.8995], ["N", 0.9908, 0.7158, 0.856], ["B", 0.778, 0.5405, 0.7931], ["O", 0.2346, 0.045, 0.8049], ["O", 0.2491, 0.5708, 0.9612], ["B", 0.1745, 0.8645, 0.8833], ["N", 0.3856, 0.0413, 0.5624], ["N", 0.4231, 0.1866, 0.5033], ["N", 0.0376, 0.1566, 0.5751], ["N", 0.1697, 0.5083, 0.6511], ["Al", 0.027, 0.9945, 0.6019], ["N", 0.2503, 0.2867, 0.4639], ["N", 0.3762, 0.6116, 0.6485], ["N", 0.8824, 0.2462, 0.7468], ["N", 0.5045, 0.1945, 0.6598], ["N", 0.558, 0.8904, 0.7496], ["N", 0.7913, 0.8178, 0.4534], ["B", 0.2475, 0.6142, 0.641], ["N", 0.4554, 0.4814, 0.8986], ["N", 0.3543, 0.3807, 0.6486], ["B", 0.861, 0.1242, 0.9326], ["Al", 0.7813, 0.1206, 0.5395], ["N", 0.2807, 0.0197, 0.9478], ["N", 0.2693, 0.538, 0.4931], ["N", 0.0601, 0.5407, 0.4672], ["N", 0.5067, 0.7569, 0.9015], ["N", 0.5564, 0.4681, 0.6691], ["Al", 0.9218, 0.8961, 0.6713], ["O", 0.9663, 0.7749, 0.5204], ["O", 0.8563, 0.3734, 0.9885], ["Al", 0.5233, 0.6084, 0.9279], ["N", 0.2615, 0.7923, 0.8989], ["Al", 0.8029, 0.7666, 0.8327], ["O", 0.7849, 0.7915, 0.8929], ["Al", 0.9384, 0.6142, 0.5089], ["Al", 0.5566, 0.0259, 0.6604], ["B", 0.3886, 0.5304, 0.4833], ["O", 0.4121, 0.8507, 0.822], ["Al", 0.6726, 0.907, 0.4823], ["N", 0.3974, 0.1764, 0.8692], ["Al", 0.1629, 0.4031, 0.4914], ["N", 0.9679, 0.191, 0.9509], ["N", 0.8915, 0.3567, 0.4443], ["B", 0.8899, 0.9929, 0.7896], ["N", 0.0288, 0.9723, 0.4626], ["N", 0.6304, 0.2639, 0.7358], ["Al", 0.4645, 0.7628, 0.6494], ["N", 0.7207, 0.241, 0.4672], ["N", 0.9679, 0.099, 0.8019], ["N", 0.1831, 0.724, 0.6235], ["O", 0.9551, 0.6587, 0.7505], ["B", 0.2209, 0.3883, 0.6451], ["N", 0.5649, 0.3283, 0.8107]]}, "definitions": "The barrier for holes is the channel's valence edge less the insulator's, and that for electrons is the insulator's conduction edge less the channel's. By our own rule, the glass's valence edge passes over one filled level for every 20 anions, which in oxides usually puts it 0.2 to 0.7 eV under the highest, and with nitrogen can put it further. Its conduction edge passes over up to as many empty levels that are spread over fewer than ten atoms.", "run_times": ["r²SCAN and HSE06 on the channel's crystal in our DFT code (8 atoms): 26 s on 16 vCPUs (Intel Xeon).", "melt, quench and vibrations of the glass with PET-MAD, 6 runs (139 atoms): 1,760 to 4,435 s each on 4 vCPUs (AMD EPYC, Intel Xeon).", "r²SCAN relaxation of the glass in our DFT code, 6 runs (139 atoms): 171 to 433 s each on 16 vCPUs (AMD EPYC, Intel Xeon).", "levels of the glass in our DFT code, once with HSE06 and twice with dielectric-dependent PBE0, 6 runs (139 atoms): 123 to 656 s each on 16 vCPUs (AMD EPYC, Intel Xeon).", "melt and quench of the insulator on the channel with PET-MAD, 10 runs (264 atoms): 1,373 to 1,702 s each on 16 vCPUs (AMD EPYC, Intel Xeon).", "r²SCAN relaxation of the stack in our DFT code, 10 runs (264 atoms): 94 to 337 s each on 16 vCPUs (AMD EPYC, Intel Xeon)."]}